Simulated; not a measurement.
{"formula": "Ba2MgWO6", "space_group": "Fm-3m", "property": "surface energy and band edges", "of": {"face": "(1 0 0)", "termination": "half a plane of Ba, with O at 0.10 Å beneath it as cut"}, "method": {"name": "r²SCAN on a slab, with HSE06 for the band edges that are marked so", "program": "dft", "known_error": "In our tests on ten faces, ionisation energies were on average 0.4 eV off in HSE06 and 0.8 in r²SCAN, and up to 1.1 and 1.7 too low (MgO), and seven faces' affinities 0.3 and 0.4 eV off on average, and up to 0.9 and 1.2; the surface energy is untested."}, "notes": ["The band edges are the crystal's own, and leave out the face's states in the gap.", "The cut leaves half of one plane on each side, and a face that ends in a whole plane can have very different values.", "The cut breaks 36.5 Ba–O (2.87 Å) and 6.1 Mg–O (2.13 Å) bonds per nm², for the two new faces together.", "The slab is bare and stoichiometric. A learned potential (PET-OMat) chose its cut and starting positions, from which r²SCAN relaxed it, with its middle held. A reconstruction may have been missed.", "The values leave out spin–orbit coupling.", "The remaining notes are on the crystal's structure and ground state.", "In a wide-gap oxide of Ti, V, Nb, Ta, Mo or W, the gap in r²SCAN is typically 0 to 15% below the measured edge of absorption, by our tests."], "values": {"surface_energy_J_per_m2": 1.29, "ionisation_energy_eV": 3.92, "electron_affinity_eV": 0.59, "ionisation_energy_hse06_eV": 4.6, "electron_affinity_hse06_eV": 0.25, "filled_surface_states_above_valence_top_eV": 0.19, "tensile_surface_stress_averaged_over_directions_N_per_m": 2.5, "outer_atoms_move_out_from_slab_middle_A": {"Ba": -0.22}}, "structure": {"cell": {"a": 8.113}, "sites": [["Ba", "8c", 0.25, 0.25, 0.25], ["Mg", "4a", 0, 0, 0], ["W", "4b", 0.5, 0.5, 0.5], ["O", "24e", 0.262, 0, 0]], "relaxed_in": "r²SCAN", "starting_structure": "a measured one from the Crystallography Open Database", "slab": {"atoms": 50, "thickness_A": 20.3, "surface_cell": {"a": 5.74, "b": 5.74, "gamma": 90.0}}}, "ground_state": {"method": "r²SCAN", "program": "dft", "energy_above_hull_meV_per_atom": 0, "magnetic_order": "none"}, "notes_on_the_results": {"notes": ["Another cut of this face gives 1.24 J/m², as the mean of its two sides."]}, "run_times": {"this_property": ["The learned potential PET-OMat, first guess at the structure, which DFT may not use (10 atoms): 10 s on 4 vCPUs (AMD EPYC).", "The learned potential PET-OMat, screening and relaxations of candidate slabs, 3 runs (at most 128 atoms): from 71 s (1 face) to 6.4 min (7 faces) on 16 vCPUs (AMD EPYC), summing to 9.6 min.", "r²SCAN relaxation in a fixed cell, 8 runs (cell with vacuum): from 13 s (30 atoms, 9 k-points, 5 steps) to 57 s (100 atoms, 6 k-points, 8 steps) on 16 vCPUs (AMD EPYC), summing to 3.3 min.", "r²SCAN single point, 11 runs: from 9 s (10 atoms, 96 k-points) to 2.1 min (50 atoms, 16 k-points, cell with vacuum) on 4 vCPUs, summing to 7.3 min.", "r²SCAN single point, 5 runs (cell with vacuum): from 19 s (60 atoms, 12 k-points) to 45 s (100 atoms, 12 k-points) on 16 vCPUs (AMD EPYC), summing to 2.0 min.", "r²SCAN single point with band energies, 4 runs (cell with vacuum): from 42 s (50 atoms, 16 k-points, bands at 17 k-points) to 1.8 min (100 atoms, 12 k-points, bands at 18 k-points) on 16 vCPUs (AMD EPYC), summing to 4.1 min.", "r²SCAN single point with band energies (10 atoms, 4×4×4 k-mesh, bands at 1 k-point): 6 s on 4 vCPUs (AMD EPYC).", "HSE06 single point (10 atoms, 4×4×4 k-mesh): 11 s on 16 vCPUs (AMD EPYC).", "HSE06 single point, 4 runs (cell with vacuum): from 2.2 min (30 atoms, 9 k-points) to 19 min (60 atoms, 6 k-points) on 16 vCPUs (AMD EPYC), summing to 31 min.", "Together these used 14 vCPU-hours.", "These runs were for 4 cuts of its faces together."]}}